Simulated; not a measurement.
{"formula": "Au2AgAl", "space_group": "I4/mmm", "property": "optical response and colour of a metal", "method": {"name": "r²SCAN", "program": "dft", "known_error": "In our tests on 21 metals, its reflectance near 633 nm missed the measured one by 4 percentage points in the median, but by 19 to 28 in copper, TiN and AuAl₂, and in an earlier test by 38 in VN."}, "notes": ["The spectrum is that of independent particles, without local fields or spin–orbit coupling. The free electrons' damping isn't calculated, but taken as 0.1 eV. The transitions between bands are smeared by 0.1 eV, and their lifetimes, which would smooth peaks and dips, are left out.", "A reflectance is a flat surface's at normal incidence, and the colour is that of its mirror reflection in daylight. They and ε are means over polarisations. The film is free-standing and has that mean ε, and the sunlight is AM1.5G. The sphere is far smaller than the wavelength, and a value for a range is a mean over photon energy.", "r²SCAN puts the filled d bands of Au and Ag too high, so any transitions from them begin too low, in a true metal by some tenths of an eV.", "The lowest plasmon is taken as the first energy at which ε₁ rises through zero with an ε₂ under 2, or under 5 if that zero is sharp."], "caution": "The crystal's structure or ground state is in some doubt; see the notes after the results.", "values": {"unscreened_plasma_energy_of_free_electrons_eV": 8.97, "polarisation_of_plasmon_and_onset": "none, as they are those of the mean ε", "lowest_plasmon_eV": null, "interband_onset_eV": null, "reflectance_percent": {"450 nm": 63, "550 nm": 67, "633 nm": 71, "650 nm": 72}, "permittivity_at_633_nm": {"ε1": -12, "ε2": 12}, "interband_ε2": {"0.5 eV": 15, "0.75 eV": 17, "1 eV": 9.9, "1.25 eV": 5.7, "1.5 eV": 4.9, "2 eV": 11, "3 eV": 7.5, "5 eV": 4.5}, "plasmonic_quality_−ε1/ε2_at_633_nm": 1.0, "colour_CIELAB": {"L*": 85, "a*": 2, "b*": 3, "C*": 4}, "sunlight_absorbed_by_an_opaque_piece_percent": 21, "daylight_through_a_10_nm_film_percent": 32, "width_of_hyperbolic_range_eV": 0.0, "absorption_of_a_small_sphere_in_water_um2_per_um3": {"400 to 700 nm": 20, "700 to 1350 nm": 2.2}, "mean_interband_ε2_from_800_to_2500_nm": 10}, "structure": {"cell": {"a": 4.394, "c": 6.919}, "sites": [["Au", "4d", 0, 0.5, 0.25], ["Ag", "2a", 0, 0, 0], ["Al", "2b", 0, 0, 0.5]], "relaxed_in": "r²SCAN", "starting_structure": "a calculated one from the Alexandria database"}, "ground_state": {"method": "r²SCAN", "program": "dft", "energy_above_hull_meV_per_atom": 63, "magnetic_order": "none"}, "notes_on_the_results": {"notes": ["The free electrons' plasma energy is 8.97 eV (8.9 across c and 9.0 along c). The mean ε₁ first rises through zero at 5.91 eV, but with an ε₂ of 4.2 that is too damped to count as a plasmon. With such a loss a zero counts only if its width is under a fifth of its energy, and this one's width is more than that energy. The mean ε has no plasmon up to 21 eV.", "Up to 8 eV, the mean ε₂ of the transitions between bands has a local peak of 11 at 2.0 eV. It is already over 1 at 0.3 eV, the lowest energy that is looked at, so no onset is given.", "The absorption of a small sphere of it in water has no strong, clear peak between 0.5 and 5 eV, but rises to 85 μm² per μm³ by 5 eV. The sphere's plasmon needs ε₁ near −3.5 and a small ε₂.", "From 5.81 eV to 6.05 eV, ε₁ is negative for one polarisation and positive for another, and that is the widest of several such stretches. But to count as hyperbolic it has to be larger in size than ε₂ in both, and no such range is 0.05 eV wide. Within that stretch it comes nearest at 5.92 eV, where ε is 0.06 + 4.3i across c and −0.12 + 4.2i along c.", "The remaining notes are on the crystal's structure and ground state.", "The crystal's relaxation began in space group Immm with 4 atoms in the primitive cell, and ended within 0.03 Å of the higher symmetry of space group I4/mmm.", "Another structure of this formula, one from Alexandria in space group P4/mmm, lies 51 meV per atom below the crystal."]}, "run_times": {"this_property": ["r²SCAN single point with independent-particle optics (4 atoms, 10×10×10 k-mesh, 52 bands, k·p interpolation between the k-points): 59 s on 4 vCPUs (Intel Xeon)."]}}